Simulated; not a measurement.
{"formula": "CsTl2GaF6", "space_group": "R-3m", "property": "effective masses", "method": {"name": "r²SCAN without spin–orbit coupling or phonons, as the bare bands' conductivity masses, averaged over each edge's carriers at 300 K", "program": "The DFT code and BoltzTraP2 26.3.1", "known_error": "Without spin–orbit coupling, masses in compounds of Tl, Pb, Bi, Po or At can be far off, and in our tests on two lead chalcogenides were about four times the measured ones or more."}, "notes": ["A carrier's mass is the harmonic mean over directions.", "The distance to the next band is the least at one k-point, among the states within 0.1 eV of the edge.", "Spin–orbit coupling on its heavy atoms can change the masses markedly.", "Values are capped at 50 mₑ. A heavier mass is only rough, and the interpolation's noise can make it far too light.", "Coordinates of k are in the reciprocal axes of the conventional cell.", "The remaining notes are on the crystal's structure and ground state.", "Without spin–orbit coupling, the gap in r²SCAN of a halide of Tl or Pb is typically about 10% too narrow.", "With spin–orbit coupling a gap in r²SCAN is usually too narrow, so it needn't be nearer the real one than the gap without."], "values": {"electron_mass_mₑ": 0.63, "electron_masses_by_direction_mₑ": {"in the ab plane": 0.61, "along c": 0.66}, "electron_density_of_states_mass_mₑ": 1.3, "effective_density_of_conduction_states_at_300_K_per_cm3": 3.9e+19, "conduction_bottom_at": "zone-boundary point k = (0, 0.5, 1)", "distance_to_the_next_conduction_band_eV": 0.71, "hole_mass_mₑ": 2.7, "hole_masses_by_direction_mₑ": {"in the ab plane": 1.8, "along c": "over 50"}, "hole_density_of_states_mass_mₑ": 15, "effective_density_of_valence_states_at_300_K_per_cm3": 1.4e+21, "valence_top_at": "near k = (0.21, 0.39, 1)", "distance_to_the_next_valence_band_eV": 0.0}, "structure": {"cell": {"a": 5.987, "c": 20.186}, "sites": [["Cs", "3a", 0, 0, 0], ["Tl", "6c", 0, 0, 0.2106], ["Ga", "3b", 0, 0, 0.5], ["F", "18h", 0.1524, 0.8476, 0.5526]], "relaxed_in": "r²SCAN", "starting_structure": "a calculated one from the Alexandria database"}, "ground_state": {"method": "r²SCAN", "program": "dft", "energy_above_hull_meV_per_atom": 13, "magnetic_order": "none"}, "notes_on_the_results": {"notes": ["Holes, whose edge lies at a point near k = (0.21, 0.39, 1): 1.80 mₑ in the ab plane and 130 along c, with a harmonic mean of 2.68. Their density-of-states mass, with all bands and valleys, is 14.8 mₑ. At the edge's own wavevector, the next band lies 0.02 eV lower. Among the states within 0.1 eV of the edge, that vertical distance falls to zero."]}, "run_times": {"this_property": ["r²SCAN single point with band energies, 3 runs (10 atoms, 4×4×4 k-mesh): from 5 s (bands at 1 k-point) to 11 s (bands at 32 k-points) on 4 vCPUs (Intel Xeon), summing to 26 s.", "r²SCAN single point with band energies, 4 runs (10 atoms, 4×4×4 k-mesh): from 5 s (bands at 256 k-points) to 23 s (bands at 320 k-points) on 16 vCPUs, summing to 47 s.", "BoltzTraP2, band interpolation and Boltzmann transport (10 atoms, 3 bands, 483 irreducible k-points): 12 s on 4 vCPUs (AMD EPYC).", "Together these used 15 vCPU-minutes."]}}